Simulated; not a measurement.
{"title": "The resistivity that dilute Hf adds to W", "method": "Plane-wave PAW DFT in our DFT code, at 570 eV with a Fermi–Dirac smearing of 0.1 eV. In a small cell of 64 sites, r²SCAN relaxed each defect from one or more shaken starts with no symmetry, and the lowest end was searched for lower electronic and magnetic states in each functional but LAK, which is run without spin, and only where r²SCAN finds no moment. A moment that gains under 0.01 eV is dropped. That form, and up to two within 0.2 eV of it, were then relaxed with their symmetry held in a large cell of 216 sites at the crystal's own lattice, which chose between them. The resistivity is that of a lone defect in the infinite metal, to all orders in the large cell's self-consistent potential (on 4×4×4 k-points), and is averaged over its equivalent sites and orientations. One at.% is one defect for each 100 of the crystal's atoms. PBEsol, RPBE and LAK take the same structure, scaled to their own volume of the crystal. It's the cold, dilute limit, with no phonons, clusters or Kondo effect, and with no spin–orbit coupling unless that is named.", "our tests": "In our r²SCAN tests on about ten symmetric defects in six good metals, a denser mesh or a smearing of 0.04 eV changed the resistivity by at most 2%, and a cell of half the size by at most 4% (or 5% for one very weak scatterer). On 28 impurities' places, about twice as many fresh starts of the same kinds found nothing lower by more than about 0.01 eV, but other kinds of start often did. The functionals' spread is no bound on the error. Where H, B, C, N, O, F, P, S, Cl or Ar stands for a host atom, it was also searched from farther off that site. That found a lower form or pair at about one site in five, as their records say. Other guests had that search only in a few roomy hosts. About 600 of the searched sites also had a wider search in VASP, which led to a still lower form or pair at about 4% of them, so some of the rest probably have one too.", "lab check": "This method passed its lab check on elemental metals. The main method differed from the measured residual resistivities of 67 solutes and vacancies, in 12 elemental metals, by 30% on average, where our limit for passing is 35%. The 6 vacancies were off by a factor of 1.6 on average (5 too high), and the 12 solutes in cobalt by a factor of 1.6 on average (11 too low). The worst was a magnetic solute, too low by a factor of 4.9 in r²SCAN, but within a quarter in three other functionals. The main method differed from 6 less certain values, among them Ru's only two, by a factor of 2.3 on average. We found no measurement for Rh, Ir or a compound.", "host": {"formula": "W", "structure": "bcc", "space group": "Im-3m (229)", "a, b and c in r²SCAN, Å": [3.169, 3.169, 3.169]}, "defects": [{"defect": "Hf on the W site", "the added resistivity in the dilute limit, in µΩ·cm per at.%, as a mean over directions": {"r²SCAN": 1.93, "PBEsol": 1.59, "RPBE": 1.78, "LAK": 2.69}, "the methods' range, as % of their mean": 55, "that resistivity from the small cell, in r²SCAN": {"relaxed": 1.86, "with the host's atoms left on their sites": 1.5, "relaxed, with spin–orbit coupling": 2.55}, "the relaxed defect, in r²SCAN": {"nearest atoms' distances from it, Å (and those of their sites in the perfect crystal)": ["8 W at 2.79 (2.74)", "6 W at 3.18 (3.17)"], "largest move of a host atom, Å": 0.04, "swelling of the crystal at a fixed number of sites, Å³, from the stress": 3.7, "Bader charge, e": 1.3}, "search": {"starts": 1}, "doubts": ["Some of these results are doubtful; see the notes after them."], "notes_on_the_results": {"doubts": ["Spin–orbit coupling, which these values lack, raises the small cell's by 37%."]}}], "series": ["The resistivity of Hf in place of an atom in conductors for wiring", "The resistivity of foreign atoms on the W site of W"], "structures, in r²SCAN": {"crystal": {"primitive vectors, Å": [[-1.5845, 1.5845, 1.5845], [1.5845, -1.5845, 1.5845], [1.5845, 1.5845, -1.5845]], "atoms, Å": ["W 0 0 0"], "supercell, in primitive vectors": [[6, 0, 0], [0, 6, 0], [0, 0, 6]]}, "Hf on the W site": {"place in the crystal, Å": [0.0, 0.0, 0.0], "nearest atoms, from there": ["Hf 0 0 0", "W 1.61 1.61 -1.61", "W -1.61 -1.61 1.61", "W 1.61 -1.61 1.61", "W -1.61 1.61 -1.61", "W -1.61 1.61 1.61", "W 1.61 1.61 1.61", "W 1.61 -1.61 -1.61", "W -1.61 -1.61 -1.61", "W 3.176 0 0", "W -3.176 0 0", "W 0 3.176 0", "W 0 0 3.176", "W 0 -3.176 0", "W 0 0 -3.176", "W 0 -3.176 3.176", "W 0 3.176 -3.176", "W -3.176 0 3.176", "W 3.176 3.176 0", "W 3.176 0 3.176", "W -3.176 3.176 0", "W 0 3.176 3.176", "W 0 -3.176 -3.176", "W 3.176 0 -3.176", "W 3.176 -3.176 0", "W -3.176 0 -3.176", "W -3.176 -3.176 0"]}}, "run_times": ["r²SCAN relaxation of the perfect crystal in our DFT code (1 atoms): 5 s on 8 vCPUs (AMD EPYC).", "r²SCAN relaxations from several starts, without symmetry, in our DFT code (64 atoms): 1,027 s on 16 vCPUs (Intel Xeon 6975P-C).", "r²SCAN search for lower electronic states in our DFT code (64 atoms): 1,596 s on 16 vCPUs (Intel Xeon).", "PBEsol stresses of the perfect crystal, for its volume, in our DFT code (1 atoms): 7 s on 8 vCPUs (AMD EPYC).", "PBEsol search for lower electronic states in our DFT code (64 atoms): 107 s on 16 vCPUs (AMD EPYC).", "RPBE stresses of the perfect crystal, for its volume, in our DFT code (1 atoms): 7 s on 8 vCPUs (AMD EPYC).", "RPBE search for lower electronic states in our DFT code (64 atoms): 248 s on 16 vCPUs (Intel Xeon).", "r²SCAN relaxation in our DFT code (216 atoms): 350 s on 16 vCPUs (Intel Xeon 6975P-C).", "r²SCAN residual resistivity in our DFT code, 3 runs (64 to 216 atoms): 68 to 619 s each on 16 vCPUs (AMD EPYC 9755, Intel Xeon 6975P-C).", "PBEsol residual resistivity in our DFT code (216 atoms): 760 s on 16 vCPUs (AMD EPYC 9755).", "RPBE residual resistivity in our DFT code (216 atoms): 863 s on 16 vCPUs (AMD EPYC 9755).", "LAK stresses of the perfect crystal, for its volume, in our DFT code (1 atoms): 7 s on 8 vCPUs (AMD EPYC).", "LAK residual resistivity in our DFT code, in which at least one calculation stopped for want of memory: 512 s on 16 vCPUs (AMD EPYC 9755).", "LAK residual resistivity in our DFT code (216 atoms): 31 s on one H100.", "r²SCAN+SOC residual resistivity in our DFT code (64 atoms): 630 s on 16 vCPUs (AMD EPYC 9755).", "r²SCAN single point on the perfect supercell in our DFT code, 2 runs (64 to 216 atoms): 17 to 57 s each on 16 vCPUs (AMD EPYC).", "PBEsol single point on the perfect supercell in our DFT code (216 atoms): 54 s on 16 vCPUs (AMD EPYC).", "RPBE single point on the perfect supercell in our DFT code (216 atoms): 72 s on 16 vCPUs (AMD EPYC).", "r²SCAN stresses of the perfect crystal, for its volume, in our DFT code (1 atoms): 6 s on 8 vCPUs (AMD EPYC)."]}